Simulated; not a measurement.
{"fragment": "N2", "formula": "N2", "covered_by": "PhEt*, 3 in the cell, or 1.7 a nm²", "abbreviations": {"PhEt": "ethylbenzene, C8H10"}, "face": "Mo(110)", "about": "Part of a network of reactions for the thermal atomic layer deposition of Mo on itself. The slab was cut from the crystal at rev-vdW-DF2's lattice (a = 3.149 Å), and is 6.7 Å thick, with its lowest 50% of atoms held. In rev-vdW-DF2's tests of this slab with Cl, CO and an adatom, a finer k-mesh than the energies' moved an energy of adsorption by up to 0.03 eV (1.5%), a wider cell (where the site was the same) by 0.02 eV (0.8%), and more held layers by 0.02 eV (0.9%), where the percentages are of those energies' mean size. ", "method": "Plane-wave PAW DFT in our DFT code. rev-vdW-DF2 made the structures and vibrations, from starts that learned potentials proposed, and r²SCAN+rVV10, optB88-vdW and RPBE are single points on those structures. optB88-vdW is close kin to rev-vdW-DF2, so their agreement shows little. RPBE has no dispersion, so it binds large fragments too weakly, to the slab and to each other. A star marks what is adsorbed. Energies are electronic, with no zero-point energy unless they say so. PET-MAD ran with D3 dispersion. The slab is Mo100, with its lowest 50 atoms held, in a cell of 1.75 nm² by 25 Å, with a dipole correction. Its k-mesh is 2×2 shifted for structures and 3×3 for energies, which are extrapolated from a Gaussian smearing of 0.2 eV. Each energy had a search for lower electronic states. rev-vdW-DF2's also tested for a magnet, and the other methods have spin only where it found one. In a bond or a structure the slab's atoms are marked (s) and the layer's (l), and z is from the slab's highest atom under the layer alone. Atoms count as bonded within 1.22 times the sum of their covalent radii plus 0.1 Å, and hollows of different stacking aren't told apart. Wavenumbers are with the slab held still, so by the reduced mass the stretch of a bond to one of its atoms is too low, by up to about half where that atom is much the lighter. The layer is held still too, so the stretch of a heavy atom's bond to one of its light atoms can be several times too low. The layer's copies are spectators, and whatever the equation names is added to them. Every structure has that same count, which stay whole on the slab but are arranged anew, and its energy is taken against the layer alone, as its own search arranged it, which needn't be the lowest way. What is added can squeeze the spectators into the rest of a small cell, which can cost more than on a wide face at this coverage. Only a metal atom that is added, bare or in a complex, may bond to spectators, and not if one of its ligands is their like. Any other bond to one counts as another species, and so as another step. Whether such a layer would form, or last at a process's temperature, isn't tested here.", "the_layer_alone_in_rev-vdW-DF2": {"copies_by_their_bonds": {"C to 1 Mo (×3); C to 2 Mo (×2); C to 3 Mo": 3}}, "known_errors": ["Against 9 binding energies of H, O and small molecules on Ru, Rh and Ir, derived from measurements, the mean absolute error was 0.33 eV (29% of the mean size) in rev-vdW-DF2, 0.49 (43%) in r²SCAN+rVV10, 0.33 (29%) in optB88-vdW and 0.29 (25%) in RPBE. In rev-vdW-DF2, all of them were too strong. RPBE's error is mostly that of NH₃ and two alkanes, which it binds too weakly or not at all. In rev-vdW-DF2, 7 differences between them of over 0.2 eV (0.61 on average) were 25% off, and 100% had the right sign. So rev-vdW-DF2 missed our pass mark (0.2 eV and 25%, with differences under 50% off and 85% right in sign). Trends between faces are barely tested. No measured case had a halogen, a precursor or a large ligand, or was on Mo or a compound.", "That check is of clean faces. Among spectators only two values were checked, water's binding among O on Ru and CO's barrier to burning among O on Rh (with 0.44 of a layer, against the measured 0.5), and the mean absolute error was 0.18 eV (20% of the mean size) in rev-vdW-DF2, 0.33 (37%) in r²SCAN+rVV10, 0.18 (21%) in optB88-vdW and 0.27 (30%) in RPBE. These are too few for a pass.", "A lower arrangement may exist. A fragment that is no step's reactant has seldom had such a start.", "Of 161 random states and tops on covered faces, a search twice as long from another seed found one lower by over 0.1 eV for 29 (18%), by 1.12 eV at most, and only a higher one for 25. It found one for 1 of the 2 that had none.", "In 14 random cases with no spin in the narrower cells, VASP's r²SCAN+rVV10 gave the saddles' heights over their two ends within 0.008 eV of this program's on average (1.0% of their mean size), and 0.04 eV at worst."], "search": "The learned potential PET-MAD relaxed 73 starts, and then 32 changes to the lowest. Another learned potential relaxed the lowest again. DFT relaxed 4 of the proposed structures.", "reaction": "N2(g) → N2*", "its_energy_eV": {"covered": {"rev-vdW-DF2": -1.64, "r²SCAN+rVV10": -1.85, "optB88-vdW": -1.53, "RPBE": -0.67, "range": "1.18 eV, 83% of their mean size (0.32 eV without RPBE)", "signs": "agree"}, "clean": {"rev-vdW-DF2": -1.61, "r²SCAN+rVV10": -1.8, "optB88-vdW": -1.5, "RPBE": -0.78}}, "rise_from_the_clean_face_eV": {"rev-vdW-DF2": -0.03, "r²SCAN+rVV10": -0.05, "optB88-vdW": -0.03, "RPBE": 0.11, "range": "0.16 eV, of values near zero (0.02 eV without RPBE)", "signs": "differ, but only by RPBE's"}, "in_rev-vdW-DF2": {"bonded": "N to 3 Mo (×2)", "bonded_on_the_clean_face": "N to 3 Mo (×2)", "bonds_to_the_slab_Å": {"N1–Mo(s)": [2.1, 2.21, 2.23], "N2–Mo(s)": [2.06, 2.19, 2.24]}, "own_bonds_Å": {"N1–N2": 1.33}, "bader_charge_e": -1.48, "bader_charges_e": {"N1": -0.73, "N2": -0.74}, "work_function_eV": {"the_layer_alone": 3.58, "with_it": 3.54}, "wavenumbers_cm-1": "210 287 303 334 385 1060", "to_the_nearest_spectators_Å": ["N1–H(l) 2.72", "N1–H(l) 3.36", "N2–H(l) 3.55"], "structure_Å": "N1 0.00 0.00 1.22; N2 1.06 -0.79 1.19; Mo(s) -0.42 -1.73 -0.12; Mo(s) -1.33 0.92 -0.11; Mo(s) 1.45 0.96 -0.15; Mo(s) 2.40 -1.67 -0.10; H(l) -2.35 0.35 2.55; H(l) 2.02 2.14 2.83; H(l) 2.92 -3.47 2.61"}, "notes": ["Some of the clean face's values are from a cell of another width."], "run_times": ["a search for a fragment's layers with the learned potential PET-MAD (226 atoms): 3,383 s on 16 vCPUs (AMD EPYC).", "anneals by molecular dynamics, and relaxations with a learned potential, and not DFT (154 atoms): 136 s on one shared H100.", "relaxations with a learned potential, and not DFT, 2 runs (154 to 156 atoms): 2 to 3 s each on one shared H100.", "rev-vdW-DF2 relaxation of a slab in our DFT code, 9 runs (154 to 156 atoms): 256 to 524 s each on 16 vCPUs (AMD EPYC, Intel Xeon).", "a run of our DFT code that needed more memory, 2 runs (154 to 156 atoms): 186 to 596 s each on 16 vCPUs (AMD EPYC).", "rev-vdW-DF2 single point on a slab in our DFT code, with a search for lower electronic states, 2 runs (154 to 156 atoms): 259 to 279 s each on 32 vCPUs (AMD EPYC).", "a search for a fragment's poses with the learned potential PET-MAD (102 atoms): 215 s on 16 vCPUs (Intel Xeon).", "a search for a fragment's poses among spectators with the learned potential PET-MAD (156 atoms): 375 s on 16 vCPUs (AMD EPYC).", "rev-vdW-DF2 single point on a slab in our DFT code, with a search for lower electronic states, 2 runs (154 atoms): 61 to 548 s each on 16 vCPUs (AMD EPYC).", "r²SCAN+rVV10 single point on a slab in our DFT code, with a search for lower electronic states, 2 runs (154 to 156 atoms): 332 to 1,013 s each on 16 vCPUs (AMD EPYC, Intel Xeon).", "optB88-vdW single point on a slab in our DFT code, with a search for lower electronic states, 2 runs (154 to 156 atoms): 117 to 174 s each on 16 vCPUs (AMD EPYC).", "RPBE single point on a slab in our DFT code, with a search for lower electronic states, 2 runs (154 to 156 atoms): 88 to 125 s each on 16 vCPUs (AMD EPYC).", "rev-vdW-DF2 force constants of an adsorbate by finite differences in our DFT code (156 atoms): 729 s on 16 vCPUs (AMD EPYC)."]}